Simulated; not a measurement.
{"formula": "GaTiVO6", "space_group": "P4_2nm", "property": "refractive index and optical absorption", "method": {"name": "r²SCAN by independent particles, moved to HSE06's gap, without excitons, local fields, phonons or spin–orbit coupling", "program": "dft", "known_error": "In our tests on 54 crystals with direct gaps over 1.2 eV, it missed the refractive index measured below the gap by 3% on average, while Abbe numbers were about a quarter too high, and absorption near the edge was often only half the measured."}, "notes": ["The onsets share the error of HSE06's gap. In our tests on 25 oxides of early transition metals to which it gave 2 to 4 eV, HSE06 missed the measured gap, mostly an edge of absorption, by 0.4 eV on average, and was usually too wide.", "The remaining notes are on the crystal's structure and ground state.", "The gap in r²SCAN is typically 20 to 30% too narrow, by our tests."], "structure": {"cell": {"a": 4.55, "c": 8.7}, "sites": [["Ga", "2a", 0, 0, 0], ["Ti", "2a", 0, 0, 0.3289], ["V", "2a", 0, 0, 0.6629], ["O", "4c", 0.1918, 0.1918, 0.5131], ["O", "4c", 0.1948, 0.1948, 0.8301], ["O", "4c", 0.2033, 0.2033, 0.1718]], "relaxed_in": "r²SCAN", "starting_structure": "a calculated one from the Alexandria database"}, "values": {"refractive_index_at_long_wavelengths": 2.58, "electronic_permittivity": 6.67, "refractive_index_at_589_nm": 2.81, "refractive_index_at_589_nm_by_polarisation": {"across c": 2.78, "along c": 2.87}, "birefringence_at_long_wavelengths": 0.111, "birefringence_at_589_nm": 0.096, "abbe_number": null, "onset_of_direct_absorption_at_1_per_μm_eV": 2.88, "onset_above_band_gap_eV": 0.46, "onset_of_direct_absorption_at_10_per_μm_eV": 3.11, "direct_absorption_at_589_nm_per_μm": 0, "efficiency_of_an_ideal_solar_cell_0.5_μm_thick_by_direct_absorption_percent": 6.4}, "ground_state": {"method": "r²SCAN", "program": "dft", "energy_above_hull_meV_per_atom": 78, "magnetic_order": "none"}, "notes_on_the_results": {"notes": ["Every transition is moved up by 1.10 eV, which makes the least direct gap 2.41 eV, as in HSE06. That is also its band gap.", "The transition across r²SCAN's least direct gap, at Γ, is forbidden or nearly so: its Kane energy 2|p|²/m is under 0.01 eV. No transition at that point up to 3.0 eV higher has a mean Kane energy of 1 eV.", "Direct absorption that is under 1 per μm, but can still matter in a thick piece, begins at the least direct gap of 2.41 eV.", "Some polarisation reaches 1 per μm at 2.82 eV, and at 2.93 eV all of them do, a spread of 0.11 eV. By axis, it is first reached at 2.82 eV across c and 2.93 eV along c.", "Up to 9 eV, the mean ε₂, smoothed by 0.1 eV, has peaks of 11 at 3.9 eV and 6.8 at 5.5 eV.", "The mean index rises by 0.2425 from 656 to 486 nm, for an Abbe number of 7.5, which doesn't count, since the crystal absorbs at or near those wavelengths.", "Sunlight (AM1.5G) offers 7.4 mA/cm² above the band gap of 2.41 eV, of which a film 500 nm thick on a mirror, with no reflection at its front, absorbs 3.3. With only the radiative loss of a perfect absorber with that gap, a film's efficiency would be 6.4%."]}, "run_times": {"this_property": ["HSE06 single point with band energies (18 atoms, 108 k-points, bands at 4 k-points): 32 s on 16 vCPUs (AMD EPYC).", "r²SCAN single point with independent-particle optics (18 atoms, 100 k-points, 50-point k-mesh for the optics, 139 bands, k·p interpolation between the k-points): 67 s on 4 vCPUs (AMD EPYC).", "r²SCAN single point with independent-particle optics (18 atoms, 100 k-points, 1 k-point for the optics, 43 empty bands): 24 s on 4 vCPUs (AMD EPYC).", "Together these used 15 vCPU-minutes."]}}